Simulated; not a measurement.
{"formula": "AgAu12Al6", "space_group": "R-3", "property": "electric field gradients and quadrupole couplings", "method": {"name": "r²SCAN", "program": "dft", "known_error": "These runs use's own PAW data, which differ from the ground state's."}, "notes": ["The gradients are for atoms at rest. Vzz is the tensor's principal value of largest size. A coupling is the size of eQVzz/h, for the isotope's tabulated quadrupole moment Q (Stone, IAEA, INDC(NDS)-0833, 2021). A site's number counts its element's sites in the structure's order.", "Spin–orbit coupling is left out, which can move the gradients at and beside Au. In our tests it moved some heavy elements' by next to nothing, and Bi's in Bi₂Se₃ by over half."], "caution": "Some of these results are doubtful; see the notes after them.", "structure": {"cell": {"a": 12.047, "c": 7.843}, "sites": [["Ag", "3a", 0, 0, 0], ["Au", "18f", 0.017, 0.1458, 0.3468], ["Au", "18f", 0.0587, 0.5002, 0.6807], ["Al", "18f", 0.0222, 0.7475, 0.2802]], "relaxed_in": "r²SCAN", "starting_structure": "a calculated one from the Alexandria database"}, "values": {"sites": {"Ag": {"Vzz_1e21_V_per_m2": 4.82, "asymmetry": 0.0}, "Au1": {"Vzz_1e21_V_per_m2": 10.5, "asymmetry": 0.7, "Vzz_axis": "at 73° to its shortest bond (to Al)", "isotope": "197Au", "quadrupole_coupling_size_MHz": 139, "highest_NQR_line_MHz": 75.0}, "Au2": {"Vzz_1e21_V_per_m2": 17.8, "asymmetry": 0.45, "Vzz_axis": "at 79° to its shortest bond (to Al)", "isotope": "197Au", "quadrupole_coupling_size_MHz": 236, "highest_NQR_line_MHz": 122}, "Al": {"Vzz_1e21_V_per_m2": -2.48, "asymmetry": 0.93, "isotope": "27Al", "quadrupole_coupling_size_MHz": 8.78, "highest_NQR_line_MHz": 2.35}}}, "ground_state": {"method": "r²SCAN", "program": "dft", "energy_above_hull_meV_per_atom": 81, "magnetic_order": "none"}, "notes_on_the_results": {"notes": ["By Löwdin's projections in the DFT code, Au1's d orbitals hold 9.68 electrons, and dxy + dx²−y² − (dxz + dyz)/2 − dz² is −0.05, with z along the axis of Vzz; Au2's d orbitals hold 9.66 electrons, and dxy + dx²−y² − (dxz + dyz)/2 − dz² is −0.02, with z along the axis of Vzz. These counts move charge from anions to cations, so they compare only between sites with like neighbours, and to about 0.03 electron. A positive imbalance makes Vzz more positive, but uneven p orbitals, which aren't counted, often outweigh it.", "The gradient at Au1 and Au2 is less sure than the known error says. Those of linear gold(I) were 11 to 38% too small, and those of square-planar gold(III) up to 1.9 mm/s off, most of all where the measured one is near zero.", "At Ag and Al, a coarser mesh of k-points may change the gradient by up to a quarter, or by 0.04 × 10²¹ V/m² where it is small.", "Where the asymmetry is near 1, Vzz's sign and axis say little."]}, "run_times": {"this_property": ["r²SCAN single point with electric field gradients (19 atoms, 9×9×9 k-mesh): 63 s on 16 vCPUs (Intel Xeon).", "r²SCAN single point with electric field gradients on a coarser k-mesh as a check (19 atoms, 256 k-points): 37 s on 4 vCPUs (Intel Xeon).", "r²SCAN single point (19 atoms, 256 k-points): 26 s on 16 vCPUs (Intel Xeon).", "Together these used 26 vCPU-minutes."]}}